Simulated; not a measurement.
{"formula": "LaPd2ZnAl", "space_group": "P4/nmm", "property": "electric field gradients and quadrupole couplings", "method": {"name": "r²SCAN", "program": "our DFT code", "known_error": "In our tests on 74 crystals, 83 quadrupole couplings of various elements lay typically 10% from the measured ones, and within 25% four times in five, though small ones can be far off."}, "notes": ["The gradients are for atoms at rest. Vzz is the tensor's principal value of largest size. A coupling is the size of eQVzz/h, for the isotope's tabulated quadrupole moment Q (Stone, IAEA, INDC(NDS)-0833, 2021). A site's number counts its element's sites in the structure's order."], "caution": "Some of these results are doubtful; see the notes after them.", "structure": {"origin_choice": 2, "cell": {"a": 4.404, "c": 10.096}, "sites": [["La", "2c", 0.25, 0.25, 0.2515], ["Pd", "2a", 0.75, 0.25, 0], ["Pd", "2c", 0.25, 0.25, 0.6327], ["Zn", "2b", 0.75, 0.25, 0.5], ["Al", "2c", 0.25, 0.25, 0.8814]], "relaxed_in": "r²SCAN", "starting_structure": "a calculated one, made by putting other elements into a structure from the Materials Project or the Crystallography Open Database and relaxing it with the learned potential PET-OMat"}, "values": {"sites": {"La": {"Vzz_1e21_V_per_m2": 0.9, "asymmetry": 0.0, "isotope": "139La", "quadrupole_coupling_size_MHz": 4.49, "highest_NQR_line_MHz": 0.962}, "Pd1": {"Vzz_1e21_V_per_m2": 5.0, "asymmetry": 0.0, "isotope": "105Pd", "quadrupole_coupling_size_MHz": 79.8, "highest_NQR_line_MHz": 24.0}, "Pd2": {"Vzz_1e21_V_per_m2": -4.68, "asymmetry": 0.0, "isotope": "105Pd", "quadrupole_coupling_size_MHz": 74.7, "highest_NQR_line_MHz": 22.4}, "Zn": {"Vzz_1e21_V_per_m2": 1.77, "asymmetry": 0.0, "isotope": "67Zn", "quadrupole_coupling_size_MHz": 5.23, "highest_NQR_line_MHz": 1.57}, "Al": {"Vzz_1e21_V_per_m2": -0.53, "asymmetry": 0.0, "Vzz_axis": "along c (towards a neighbouring Pd)", "isotope": "27Al", "quadrupole_coupling_size_MHz": 1.88, "highest_NQR_line_MHz": 0.564}}}, "ground_state": {"method": "r²SCAN", "program": "our DFT code", "energy_above_hull_meV_per_atom": 12, "magnetic_order": "none"}, "notes_on_the_results": {"notes": ["By Löwdin's projections, Al's p orbital along the axis of Vzz holds 0.80 electrons, and the two across it 0.74 each on average. These counts move charge from anions to cations, so they compare only between sites with like neighbours, and to about 0.03 electron. In our tests an imbalance of under 0.2 electron followed the gradient poorly.", "The gradient at Pd1 and Pd2 is what is left of large parts that cancel. In our repeats of gradients over 0.3 × 10²¹ V/m² that passed our other checks, our DFT code's and VASP's sizes differed by over a quarter at 3 of 36 sites of Pd and 12 of 55 of Pt.", "At La, Pd1, Pd2 and Zn, a coarser mesh of k-points may change the gradient by up to a quarter, or by 0.04 × 10²¹ V/m² where it is small."]}, "run_times": {"this_property": ["Our DFT code, r²SCAN single point with electric field gradients (10 atoms, 2,028 k-points): 14 s on 16 vCPUs (AMD EPYC).", "Our DFT code, r²SCAN single point with electric field gradients (10 atoms, 968 k-points): 35 s on 4 vCPUs (AMD EPYC).", "Our DFT code, r²SCAN single point (10 atoms, 432 k-points): 27 s on 4 vCPUs (AMD EPYC).", "Together these used 7.9 vCPU-minutes."]}}